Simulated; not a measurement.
{"formula": "VGa2Al8", "space_group": "C2/m", "property": "orbital make-up of the electronic states", "method": {"name": "r²SCAN, with Löwdin's projections of the states", "program": "our DFT code", "known_error": "In our tests on 61 crystals, our DFT code and VASP agreed within 0.05 eV on a centre and 1 point on a share nine times in ten, but another choice of orbitals often changes a share by 10 to 60% of itself, and typically moves a centre by 0.1 eV, or by 0.3 for an early metal's d and 0.7 for a metal's p."}, "notes": ["Our DFT code projects the states on free atoms' orbitals, made orthogonal by Löwdin's method, and our own script averages over energy, so counts and shares are approximate.", "A shell's centre is the mean energy of the middle 80% of its filled states, over all its element's atoms, and its marks are the means around their 10% and 90% points. Its count includes its share of the bonds, so a formally empty shell has one too.", "Energies are from the Fermi level, and states are counted down to −17 eV. A shell may have gaps between its marks, so its centre is a mean and needn't be a level. Weight in a distant band can pull a mark far out, and the centre too.", "Densities of states are of both spins, and are converged to about 5%, except beside narrow peaks and in dips. Those at the Fermi level are averaged over about 0.1 eV, so beside a steep edge they take in its tail.", "The rest of the states lies in shells that aren't named, such as most elements' outer s, or in no orbital, as between the atoms. Most metals' empty p shells aren't projected on, so their neighbours' counts and shares take in part of that weight.", "The remaining notes are on the crystal's structure and ground state.", "r²SCAN can give a metal moments that are too large, or that the real one lacks, and can choose the wrong order."], "values": {"filled_shells": {"V 3d": {"electrons_per_atom": 4.1, "centre_eV": -1.65, "lower_mark_eV": -4.1, "upper_mark_eV": -0.4}, "Ga 4s": {"electrons_per_atom": 1.1, "centre_eV": -5.85, "lower_mark_eV": -10.8, "upper_mark_eV": -1.1}, "Ga 4p": {"electrons_per_atom": 2.1, "centre_eV": -4.45, "lower_mark_eV": -9.3, "upper_mark_eV": -0.8}, "Al 3p": {"electrons_per_atom": 2.1, "centre_eV": -4.37, "lower_mark_eV": -9.0, "upper_mark_eV": -0.9}}, "states_at_the_fermi_level_per_eV_per_atom": 0.36, "mean_states_per_eV_per_atom_in_ranges_from_the_fermi_level": {"−1.5 to 0 eV": 0.43, "−0.3 to 0 eV": 0.37, "0 to 0.3 eV": 0.36, "0 to 1.5 eV": 0.44}, "shares_at_the_fermi_level_percent": {"Al 3p": 38, "V 3d": 25, "Ga 4p": 12, "Ga 4s": 6, "the rest": 19}, "states_at_the_fermi_level_per_eV_per_atom_of_its_element": {"V 3d": 1.01, "Ga 4s": 0.12, "Ga 4p": 0.23, "Al 3p": 0.19}}, "structure": {"cell": {"a": 14.289, "b": 3.868, "c": 6.425, "beta": 103.03}, "sites": [["V", "2a", 0, 0, 0], ["Ga", "4i", 0.2833, 0, 0.384], ["Al", "4i", 0.0903, 0, 0.4278], ["Al", "4i", 0.1782, 0, 0.895], ["Al", "4i", 0.3654, 0, 0.8389], ["Al", "4i", 0.4584, 0, 0.2753]], "relaxed_in": "r²SCAN", "starting_structure": "a calculated one from the Alexandria database"}, "ground_state": {"method": "r²SCAN", "program": "our DFT code", "energy_above_hull_meV_per_atom": 68, "magnetic_order": "antiferromagnetic"}, "notes_on_the_results": {"notes": ["Within 1.5 eV of the Fermi level the density of states, per eV and atom and averaged over about 0.1 eV, is highest (0.52) at +1.15 eV. Within 1.5 eV of the Fermi level it is lowest (0.35) at +0.20 eV."]}, "run_times": {"this_property": ["Our DFT code, r²SCAN single point with density of states (22 atoms, 150 k-points, 990-point k-mesh for the density of states, spin-polarised): 9.8 min on 16 vCPUs (AMD EPYC)."]}}